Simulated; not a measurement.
{"formula": "K3AtBr2", "space_group": "P-3m1", "property": "relaxed structure and formation energy", "method": {"name": "r²SCAN+rVV10", "program": "our DFT code", "known_error": "On compounds with a large volume per atom in our tests, it missed measured formation enthalpies by 0.06 eV per atom and volumes by 1.7% on average."}, "notes": ["A learned potential took the relaxation's first steps, and DFT finished it. No distortion of lower symmetry was looked for, except any that an order of spins or orbitals brings, so the crystal may be unstable against one.", "The values with spin–orbit coupling rest on a further run, with no atom moved. All the others leave it out. In our tests on six compounds, our DFT code and VASP differed by 0.01 eV per atom on average in the coupling's effect on the formation energy.", "The hull is built from a list of measured and predicted phases of these elements, in the same method. Most of those were relaxed by a learned potential and then loosely by DFT, which in a few left the potential's cell as it was.", "A label such as K1 counts that element's sites, in the structure's order.", "The formation energy is relative to bcc K, solid At₂ (a calculated form, as the solid has never been made) and solid Br₂.", "Our list of phases has no other structure of this formula, so none was compared.", "Nearly all the compounds of At from which the hull is built are copies of like elements' compounds, so a missing competing phase is likelier than usual.", "Spin–orbit coupling, left out unless a result names it, is strong in At. In our r²SCAN tests it raised four astatides' formation energies by 0.2 eV per At atom, lowered KAtF₄'s by as much, and narrowed the astatides' gaps by up to 0.9 eV.", "Astatine has no stable isotope, so this crystal is radioactive.", "The gap in r²SCAN+rVV10 is typically 20 to 30% too narrow, by our tests.", "With spin–orbit coupling a gap in r²SCAN+rVV10 is usually too narrow, so it needn't be nearer the real one than the gap without."], "values": {"formation_energy_eV_per_atom": -1.807, "energy_above_hull_meV_per_atom": 9, "band_gap_eV": 3.6, "gap_is_direct": true, "least_direct_gap_eV": 3.6, "density_g_per_cm3": 3.5, "volume_Å3_per_atom": 38.47, "magnetic_order": "none", "formation_energy_with_spin_orbit_eV_per_atom": -1.766, "band_gap_with_spin_orbit_eV": 2.76, "least_direct_gap_with_spin_orbit_eV": 2.76, "dimensions_of_bonding": 3, "is_polar": false, "nearest_neighbours_Å": {"K–Br": 3.3, "K–At": 3.54}, "neighbours": {"K1": "6 Br at 3.30 Å [KBr₆ octahedron]", "K2": "3 Br at 3.30 Å and 3 At at 3.54 Å [KBr₃At₃ octahedron, angles 85 to 93°]", "At": "6 K at 3.54 Å", "Br": "6 K at 3.30 Å"}, "lowest_mixture_of_other_formulas": [{"formula": "KBr", "space_group": "Fm-3m", "share_of_atoms": 0.667, "formation_energy_eV_per_atom": -1.979, "structure_is_from": "the Materials Project"}, {"formula": "KAt", "space_group": "Fm-3m", "share_of_atoms": 0.333, "formation_energy_eV_per_atom": -1.491, "structure_is_by_analogy": true}], "energy_above_that_mixture_meV_per_atom": 9}, "structure": {"cell": {"a": 4.77, "c": 11.718}, "sites": [["K", "1a", 0, 0, 0], ["K", "2d", "1/3", "2/3", 0.3105], ["At", "1b", 0, 0, 0.5], ["Br", "2d", "1/3", "2/3", 0.8448]], "relaxed_in": "r²SCAN+rVV10", "before_relaxation": {"source": "a guess, made by putting other elements into another crystal's structure, with its cell estimated from like compounds, by learned potentials and a fit to DFT's volumes", "space_group": "P-3m1", "cell": {"a": 4.808, "c": 11.822}, "sites": [["K", "1a", 0, 0, 0], ["K", "2d", "1/3", "2/3", 0.3053], ["At", "1b", 0, 0, 0.5], ["Br", "2d", "1/3", "2/3", 0.8468]]}}, "notes_on_the_results": {"notes": ["The relaxed crystal is itself among the listed phases, one built by analogy with a form of K₃IBr₂.", "No moments survive from a start with parallel spins.", "The band gap is direct, at Γ."]}, "run_times": {"relaxation_and_ground_state": ["The learned potential PET-MAD, first guess at the structure, which DFT may not use (6 atoms): 9 s on 4 vCPUs (Intel Xeon).", "Our DFT code, r²SCAN+rVV10 single point, 2 runs (6 atoms): 12 s (36 k-points) and 20 s (50 k-points, spin-polarised) on 4 vCPUs (Intel Xeon).", "Our DFT code, r²SCAN+rVV10 relaxation (6 atoms, 50 k-points, 15 steps): 2.2 min on 4 vCPUs (Intel Xeon).", "Our DFT code, r²SCAN+rVV10 relaxation (6 atoms, 243 k-points, 2 steps): 13 s on 16 vCPUs (Intel Xeon).", "Our DFT code, r²SCAN+rVV10 single point with band energies, 2 runs (6 atoms, 50 k-points): 11 s (bands at 3 k-points) and 21 s (bands at 51 k-points) on 4 vCPUs (Intel Xeon).", "Our DFT code, r²SCAN+rVV10+SOC single point with band energies (6 atoms, 36 k-points, bands at 6 k-points): 53 s on 4 vCPUs (Intel Xeon).", "Our DFT code, r²SCAN+rVV10+SOC single point with band energies (6 atoms, 36 k-points, with a search for the band edges over many further k-points): 47 s on 16 vCPUs (Intel Xeon).", "Together these used 33 vCPU-minutes."]}}